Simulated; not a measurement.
{"property": "how strain changes a hop's barrier", "host": "rutile SnO2", "formula": "SnO2", "defect": "an interstitial F", "symbol": "F_i", "method": "Plane-wave PAW DFT, in a supercell of 120 sites with one k-point away from Γ, Gaussian smearing of 0.01 eV and no symmetry, at 0 K and without vibrations, dispersion or spin–orbit coupling. The starts are the lowest form and the highest saddle of the lowest path for long-range travel that a search with elastic bands had found in r²SCAN, without strain and with an older build. r²SCAN relaxed the atoms to 0.005 eV/Å without strain, and to 0.01 at each strain of the series. The saddle, to twice those forces, came from a minimum-mode search that tested its curvature and order once but not its ends, and was mostly followed by relaxations across that mode and our own Newton steps along it. HSE06 and PBEsol each moved the atoms again, without strain. Each method has its own lattice and elastic constants, and its cutoff's middle is 570 eV in r²SCAN, 510 eV in HSE06 and 510 eV in PBEsol. Each relaxed cell was searched for lower electronic states. A strained one starts from the unstrained structure and magnetic order, so another form may come lower under strain. Dipoles come from the stress less the perfect supercell's, averaged over the defect's own symmetry. Charged formation energies have Kumagai and Oba's correction, with r²SCAN's static permittivity and its slope in the strain. Their dipoles take the band edge's own slope, in place of the program's estimated offset. A barrier is a plain difference of energies.", "known_error": "This kind missed its check against measurements. The main methods missed five measured migration volumes, all small, by 93% of their mean size on average. Only one was in a host with a gap, germanium, where r²SCAN has the right sign but over twice the size. No saddle's anisotropy was checked. A migration volume can depend on the supercell's size, mostly in oxides and Ge. In r²SCAN a larger supercell changed 13 of 77 migration volumes by over 10% and 0.5 Å³, with a median of 19% among those. Ten of them were among the 32 in oxides, and two among the five in Ge.", "definitions": "Strain and stress are positive in tension. The conventional cell's a lies along x and its b in the plane of x and y, and tensors are listed as xx, yy, zz, yz, xz and xy. The elastic dipole is minus the formation energy's slope in the strain, with the atoms' chemical potentials fixed. The relaxation volume is that energy's slope in the pressure, where 1 Å³ is 6.24 meV/GPa. It's the crystal's change of volume at a fixed number of sites. An atom's listed neighbours are only its nearest, and may leave out bonds that are over about a tenth longer. A charged defect's values depend on where its electrons go, and have the Fermi level tied to the valence band's top unless they name the conduction band. Where a strain splits either edge, dipoles and slopes take its mean. The barrier is the saddle's energy over the lowest form's, which needn't lie beside it, and leaves out the defect's formation. The migration dipole is the saddle's less the mean over the lowest form's orientations, and a positive migration volume means that pressure raises the barrier. Under biaxial strain the crystal is a film on the named plane with a free face, and under uniaxial stress a bar along the named direction with free sides, both by linear elasticity. Slopes are for the printed orientation under each equivalent plane or direction. The series takes at each sign the one that lowers the energy most, as if the defect could turn, and does so for the form and the saddle separately, so it gives the easiest copy of this hop, which needn't be enough for long-range travel. The barrier's slopes hold only while a strain splits the lowest form's orientations by less than kT.", "notes": ["In its lowest form the added F has taken a site of O, and the lattice nearby has made room for the O that it ousted.", "Another saddle on the path lay within 0.15 eV of this one, and could become the highest under strain.", "Another form lay within 0.15 eV of the lowest, and could fall below it under strain.", "This charge needn't be the stable one at a given Fermi level.", "Without strain, one such path runs only along one line, or any equivalent one, and the search found none as low that spreads further."], "host_crystal": {"space_group": "P4_2/mnm", "a_b_c_Å": {"r²SCAN": [4.76, 4.76, 3.201], "HSE06": [4.755, 4.755, 3.188], "PBEsol": [4.769, 4.769, 3.212]}, "volume_per_atom_Å3": {"r²SCAN": 12.08, "HSE06": 12.01, "PBEsol": 12.18}, "bulk_modulus_GPa": {"r²SCAN": 203, "HSE06": 206, "PBEsol": 187}, "elastic_constants_in_r²SCAN_GPa": {"C11": 255, "C12": 174, "C13": 152, "C33": 437, "C44": 100, "C66": 205}, "band_gap_eV": {"r²SCAN": 1.78, "HSE06": 2.94, "PBEsol": 0.92}, "gap_under_pressure_meV_per_GPa": {"r²SCAN": 53.5, "HSE06": 55.0, "PBEsol": 53.6}}, "lowest_form": {"charge": 1, "net_spin_μB": 0, "structure_in_r²SCAN": {"point_group_within_0.1_Å": "1", "in_words": "One F has 3 Sn at 2.16 to 2.31 Å and 1 O at 2.50 Å, and lies 0.24 Å from a site of O, which in the perfect crystal has 3 neighbours at a mean 2.06 Å. One O has 1 O at 1.50 Å and 2 Sn at 2.05 to 2.16 Å, and lies 0.73 Å from a site of O, which in the perfect crystal has 3 neighbours at a mean 2.06 Å. One O has 1 O at 1.50 Å and 2 Sn at 2.07 to 2.15 Å, and lies 0.80 Å from a site of O, which in the perfect crystal has 3 neighbours at a mean 2.06 Å.", "nearest_atoms_Å": ["O 1.28 -0.18 -1.01", "O 0.36 0.55 -0.09", "F -1.64 -0.37 1.10", "Sn 1.94 1.29 -2.28", "Sn 1.89 1.29 1.10", "Sn -0.51 -1.33 -0.67", "Sn -3.02 1.30 1.02", "Sn -0.46 -1.24 2.69"]}, "Bader_charges_and_volumes_in_r²SCAN": "F -0.79 e and 11.5 Å³; O -0.73 e and 10.1 Å³; O -0.71 e and 10.3 Å³; the perfect host's O -1.31 e and 13.2 Å³; the perfect host's Sn +2.63 e and 9.9 Å³", "elastic_dipole_eV": {"r²SCAN": [6.7, 6.7, 14.0, 2.5, -2.7, -0.9], "HSE06": [7.3, 7.4, 14.7, 2.6, -2.8, -0.9], "PBEsol": [6.4, 6.3, 13.2, 2.2, -2.5, -0.9]}, "relaxation_volume_Å3": {"r²SCAN": 6.3, "HSE06": 6.7, "PBEsol": 6.4}, "relaxation_volume_with_the_Fermi_level_at_the_conduction_band_Å3": {"r²SCAN": 14.9, "HSE06": 15.5, "PBEsol": 15.0}}, "saddle": {"charge": 1, "net_spin_μB": 0, "structure_in_r²SCAN": {"point_group_within_0.1_Å": "1", "in_words": "One F has 1 O at 1.67 Å and 1 Sn at 2.08 Å, and lies 0.90 Å from a site of O, which in the perfect crystal has 3 neighbours at a mean 2.06 Å. One O has 1 F at 1.67 Å and 2 Sn at 2.06 to 2.16 Å, and lies 0.81 Å from a site of O, which in the perfect crystal has 3 neighbours at a mean 2.06 Å.", "nearest_atoms_Å": ["O 0.28 -0.61 0.50", "F -0.28 0.61 -0.50", "Sn -1.44 -1.60 -0.04", "Sn 1.29 1.09 -1.77", "Sn 1.20 0.97 1.67"]}, "Bader_charges_and_volumes_in_r²SCAN": "F -0.47 e and 9.4 Å³; O -0.58 e and 10.3 Å³", "elastic_dipole_eV": {"r²SCAN": [7.2, 8.7, 13.0, -2.7, 0.9, 6.6], "HSE06": [8.1, 9.2, 13.6, -2.6, 1.0, 8.1], "PBEsol": [6.4, 8.1, 11.9, -2.3, 0.5, 5.9]}, "relaxation_volume_Å3": {"r²SCAN": 7.0, "HSE06": 7.4, "PBEsol": 6.9}, "relaxation_volume_with_the_Fermi_level_at_the_conduction_band_Å3": {"r²SCAN": 15.6, "HSE06": 16.2, "PBEsol": 15.5}}, "hop": {"largest_moves_between_its_ends": "O by (-0.2, -1.3, 0.7) Å", "barrier_eV": {"r²SCAN": 1.58, "HSE06": 1.92, "PBEsol": 1.39}, "migration_dipole_eV": {"r²SCAN": [0.5, 2.0, -1.0, -2.7, 0.9, 6.6], "HSE06": [0.7, 1.9, -1.1, -2.6, 1.0, 8.1], "PBEsol": [0.1, 1.8, -1.3, -2.3, 0.5, 5.9]}, "migration_volume_Å3": {"r²SCAN": 0.7, "HSE06": 0.7, "PBEsol": 0.5}, "slopes_of_the_barrier": {"meV_per_%_of_biaxial_strain": {"(0 0 1)": {"r²SCAN": -32, "HSE06": -33, "PBEsol": -27}}, "meV_per_%_of_strain_under_uniaxial_stress": {"[1 0 0]": {"r²SCAN": 6, "HSE06": 2, "PBEsol": 8}, "[0 1 0]": {"r²SCAN": -19, "HSE06": -16, "PBEsol": -19}}}, "classical_rates_with_an_assumed_prefactor_of_1e13_per_s": {"at_400_°C": {"log10_of_hops_per_s": {"r²SCAN": 1.2, "HSE06": -1.4, "PBEsol": 2.6}, "factor_at_1_GPa_of_pressure": {"r²SCAN": 0.93, "HSE06": 0.93, "PBEsol": 0.95}, "range_of_the_methods_in_decades": 4.0}}}, "agreement_of_the_methods": "Each of the defect's volumes and slopes has 3 methods. Of the 8 that aren't close to zero, they agree on every sign, and their range is a median 11% of the largest size.", "series_in_r²SCAN": {"hydrostatic_pressure": {"volume_change_%": [-1.5, 0.0, 1.5], "pressure_GPa": [3.18, 0.0, -2.92], "lowest_form": {"mean_distance_from_F_to_its_3_nearest_Sn_Å": [2.198, 2.21, 2.223]}, "saddle": {"mean_distance_from_F_to_its_1_nearest_O_Å": [1.673, 1.668, 1.663]}, "barrier_eV": [1.596, 1.582, 1.57]}, "biaxial_strain_on_(0 0 1)": {"strain_%": [-2.0, -1.0, 0.0, 1.0, 2.0], "stress_GPa": [-6.9, -3.34, 0.0, 3.11, 6.0], "volume_change_per_unit_strain": 1.31, "lowest_form": {"mean_distance_from_F_to_its_3_nearest_Sn_Å": [2.194, 2.202, 2.21, 2.219, 2.227]}, "saddle": {"mean_distance_from_F_to_its_1_nearest_O_Å": [1.666, 1.667, 1.668, 1.671, 1.674]}, "barrier_eV": [1.652, 1.615, 1.582, 1.552, 1.525]}, "uniaxial_stress_along_[1 0 0]_unless_another_is_named": {"strain_%": [-1.0, 0.0, 1.0], "stress_GPa": [-1.27, 0.0, 1.29], "volume_change_per_unit_strain": 0.26, "lowest_form": {"direction": ["[0 1 0]", null, "[1 0 0]"], "mean_distance_from_F_to_its_3_nearest_Sn_Å": [2.208, 2.21, 2.211]}, "saddle": {"direction": ["[1 0 0]", null, "[0 1 0]"], "mean_distance_from_F_to_its_1_nearest_O_Å": [1.675, 1.668, 1.674]}, "barrier_eV": [1.576, 1.582, 1.564]}}, "run_times": ["r²SCAN relaxation and search for lower states of the perfect supercell, in the DFT code (120 atoms): 69 s on 8 vCPUs (AMD EPYC).", "r²SCAN relaxation and search for lower states, in the DFT code (121 atoms): 130 s on 8 vCPUs (AMD EPYC).", "r²SCAN relaxations and searches for lower states under strain of the perfect supercell, in the DFT code, 4 runs (120 atoms): 148 to 257 s each on 8 vCPUs (AMD EPYC, Intel Xeon).", "r²SCAN relaxations and searches for lower states under strain, in the DFT code (121 atoms): 931 s on 8 vCPUs (AMD EPYC).", "r²SCAN saddle search and search for lower states, in the DFT code (121 atoms): 690 s on 8 vCPUs (AMD EPYC).", "r²SCAN saddle searches and searches for lower states under strain, in the DFT code (121 atoms): 1,296 s on 8 vCPUs (AMD EPYC).", "HSE06 relaxation and search for lower states of the perfect supercell, in the DFT code (120 atoms): 27 s on one H200.", "HSE06 relaxation and search for lower states, in the DFT code (121 atoms): 23 s on one H200.", "HSE06 saddle search and search for lower states, in the DFT code (121 atoms): 59 s on one H200.", "PBEsol relaxation and search for lower states of the perfect supercell, in the DFT code (120 atoms): 44 s on 8 vCPUs (AMD EPYC).", "PBEsol relaxation and search for lower states, in the DFT code (121 atoms): 72 s on 8 vCPUs (AMD EPYC).", "PBEsol saddle search and search for lower states, in the DFT code (121 atoms): 432 s on 8 vCPUs (AMD EPYC)."]}